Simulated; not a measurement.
{"formula": "Sc2RuZn", "space_group": "Fm-3m", "property": "plasma frequency and Fermi velocity", "method": {"name": "r²SCAN", "program": "The DFT code and BoltzTraP2 26.3.1", "known_error": "In our tests on 28 metals, its plasma frequencies missed the measured ones by 13% in the median and were mostly too high, most of all in the magnets Fe and FeSn, at 1.7 and 2.6 times the measured."}, "notes": ["BoltzTraP2 interpolated the bands from 104 irreducible k-points. The sums over the Fermi surface are at 300 K, without spin–orbit coupling. The plasma frequency is Drude's, unscreened. All electrons are taken to have one mean free path λ, which isn't calculated. Correlations that make electrons heavier are left out."], "structure": {"cell": {"a": 6.504}, "sites": [["Sc", "8c", 0.25, 0.25, 0.25], ["Ru", "4a", 0, 0, 0], ["Zn", "4b", 0.5, 0.5, 0.5]], "relaxed_in": "r²SCAN", "starting_structure": "a calculated one from the Open Quantum Materials Database"}, "values": {"plasma_frequency_eV": 4.61, "rms_fermi_velocity_1e5_m_per_s": 5.35, "resistivity_times_mean_free_path_1e-16_ohm_m2": 12.9}, "ground_state": {"method": "r²SCAN", "program": "dft", "energy_above_hull_meV_per_atom": 45, "magnetic_order": "none"}, "notes_on_the_results": {"notes": ["On their own k-mesh, these sums have 0.49 states per eV and atom at the Fermi level.", "The remaining notes are on the crystal's structure and ground state.", "The crystal lies 45 meV per atom above another structure of this formula, one built by analogy with a form of Sc₂MgRu, in space group P4/mmm."]}, "run_times": {"this_property": ["r²SCAN single point with band energies, 3 runs (4 atoms, 9×9×9 k-mesh): from 5 s (bands at 45 k-points) to 14 s (bands at 104 k-points) on 4 vCPUs (Intel Xeon), summing to 30 s.", "BoltzTraP2, band interpolation and Boltzmann transport, 2 runs (4 atoms, 2 bands): 5 s (45 irreducible k-points) and 6 s (104 irreducible k-points) on 4 vCPUs (AMD EPYC).", "Together these used 2.7 vCPU-minutes."]}}